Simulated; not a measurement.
{"formula": "ScMgGa2", "space_group": "P4/mmm", "property": "surface energy and work function", "of": {"face": "(1 1 0)", "terminations": ["ScMg, with 2 Ga at 1.49 Å beneath it as cut", "2 Ga, with ScMg at 1.49 Å beneath it as cut"]}, "method": {"name": "r²SCAN on a slab", "program": "dft", "known_error": "In our r²SCAN tests, work functions were 0.2 eV too low on average and up to 0.7 (37 faces of 16 crystals), and five elements' mean surface energies within 21% of measurement; compounds' are untested."}, "notes": ["The surface stress is rough: in our test on one face of a metal, it went from 0.8 to 1.9 N/m with the mesh and the thickness.", "The cut breaks 16.6 Mg–Ga (2.92 Å), 16.6 Sc–Ga (2.92 Å), 8.3 Ga–Ga (2.98 Å) and 8.3 Sc–Mg (2.98 Å) bonds per nm², for the two new faces together.", "The slab's two sides differ, so its energy and stress are their means, and any pair of numbers is in the order of the terminations.", "The slab is bare and stoichiometric. A learned potential (PET-OMat) chose its cut and starting positions, from which r²SCAN relaxed it, with its middle held. A reconstruction may have been missed, and no other thickness was tried."], "structure": {"cell": {"a": 4.221, "c": 4.028}, "sites": [["Sc", "1a", 0, 0, 0], ["Mg", "1c", 0.5, 0.5, 0], ["Ga", "2e", 0, 0.5, 0.5]], "relaxed_in": "r²SCAN", "starting_structure": "a calculated one from the Alexandria database", "slab": {"atoms": 20, "thickness_A": 14.9, "surface_cell": {"a": 4.03, "b": 5.97, "gamma": 90.0}}}, "values": {"mean_surface_energy_J_per_m2": 1.48, "work_function_eV": [3.49, 4.4], "mean_tensile_surface_stress_averaged_over_directions_N_per_m": 0.3, "outer_atoms_move_out_from_slab_middle_A": [{"Sc": -0.1, "Mg": 0.11}, {"Ga": -0.21}]}, "ground_state": {"method": "r²SCAN", "program": "dft", "energy_above_hull_meV_per_atom": 0, "magnetic_order": "none"}, "notes_on_the_results": {"notes": ["Another cut of this face gives 1.3 J/m²."]}, "run_times": {"this_property": ["The learned potential PET-OMat, first guess at the structure, which DFT may not use (4 atoms): 9 s on 4 vCPUs (AMD EPYC).", "The learned potential PET-OMat, screening and relaxations of candidate slabs, 3 runs (at most 112 atoms): from 22 s (1 face) to 85 s (13 faces) on 16 vCPUs (Intel Xeon), summing to 2.2 min.", "r²SCAN relaxation in a fixed cell, 5 runs (cell with vacuum): from 14 s (16 atoms, 81 k-points, 4 steps) to 44 s (32 atoms, 49 k-points, 5 steps) on 16 vCPUs, summing to 2.4 min.", "r²SCAN single point, 4 runs (cell with vacuum): from 47 s (16 atoms, 182 k-points) to 86 s (40 atoms, 70 k-points) on 16 vCPUs (Intel Xeon), summing to 4.6 min.", "r²SCAN single point, 6 runs: from 19 s (4 atoms, 2,873 k-points) to 80 s (8 atoms, 1,540 k-points) on 4 vCPUs (Intel Xeon), summing to 4.5 min.", "Together these used 2.8 vCPU-hours.", "These runs were for 5 cuts of its faces together."]}}